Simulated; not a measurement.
{"formula": "Ba2SeS", "space_group": "R-3m", "property": "doping limits", "method": {"name": "r²SCAN+rVV10 supercells of the charged native defects, at one k-point, corrected for their size, and set against HSE06's band edges", "program": "VASP 6.6.1, with our DFT code for the band edges and the permittivity, and pydefect 0.10.1 for the correction", "known_error": "Where two crystals' limits differed by 0.75 eV or more, the one with the lower value had reached the higher measured carrier density in 26 of 26 p-type pairs, mostly against three oxides, and 36 of 47 n-type ones, and in wide gaps the limits can be too hopeful by 0.7 eV or more."}, "notes": ["The limits are from vacancies of Ba, Se and S; interstitial Ba, Se and S; the antisites S on Ba, Se on Ba, Ba on S and Ba on Se. Net charges are in brackets, with any spin. With its electrons paired, each is taken at its usual charges, or, if it has none, at growing charges of both signs, up to one that is too great for it, and beyond 4 only as far as its ions' full charges lead. Unpaired electrons are tried where one of those states has a level for them. A listed state needn't be the defect's stable one anywhere in the gap, and at a high charge may include carriers that the host traps beside it. The supercell has 48 atoms, and its images lie 12.2 Å apart. There, at one mean-value k-point, away from Γ, VASP relaxed 77 defect structures with PBEsol, and then, with r²SCAN+rVV10, each defect's best at each charge that it held. A relaxation stops, often at its first step in the second functional, once it is predicted to gain under 4 meV more in the first or 8 meV in the second, and that gain is counted. One that runs out of steps may have up to 50 meV left. The size correction (after Kumagai and Oba) uses a static permittivity of 12.3 to 12.4 by axis.", "A limit is the Fermi level at which the first of these native defects costs nothing, and says nothing of whether a dopant dissolves or is shallow.", "The remaining notes are on the crystal's structure and ground state.", "The gap in r²SCAN+rVV10 is typically 20 to 30% too narrow, by our tests."], "caution": "Some of these results are doubtful; see the notes after them.", "values": {"host_band_gap_eV": 2.9, "p_type_limit_above_valence_band_eV": -0.26, "n_type_limit_below_conduction_band_eV": -1.61, "growth_for_these_limits": "the best for each doping"}, "structure": {"cell": {"a": 4.595, "c": 22.526}, "sites": [["Ba", "6c", 0, 0, 0.2473], ["Se", "3a", 0, 0, 0], ["S", "3b", 0, 0, 0.5]], "relaxed_in": "r²SCAN+rVV10", "starting_structure": "a calculated one from the Alexandria database"}, "ground_state": {"method": "r²SCAN+rVV10", "program": "our DFT code", "energy_above_hull_meV_per_atom": 4, "magnetic_order": "none"}, "notes_on_the_results": {"notes": ["Aligned by the mean electrostatic potential, HSE06's valence-band top lies 0.35 eV below r²SCAN+rVV10's, and its conduction-band bottom 0.28 eV above r²SCAN+rVV10's, whose gap is 2.27 eV with the supercell's settings. The chemical potentials are bounded by the crystal's competing phases, calculated in our DFT code with r²SCAN+rVV10 at 0 K. Any lower form of its own formula is ignored. These energies put the crystal 4 meV per atom above its competing phases of other formulas, which is within the functional's error, so it is taken as level with them, which narrows the chemical potentials' range or fixes them.", "p-type limit: −0.26 eV, counted from the valence-band top into the gap, and so inside the band. Only with the Fermi level there would the Se vacancy (2+) and Se on Ba (2+) cost nothing. In a gap this wide, the error in that edge leaves it open whether p-type doping is hindered. This is with chemical potentials, counted from the elements at 0 K, of −4.68 eV for Ba, −0.11 eV for Se and −0.22 eV for S, in equilibrium with solid BaS from the Materials Project and solid BaSe from the Materials Project.", "In that growth, with the Fermi level at the valence-band top, the formation energies, in the order in which the donors would pin it, are 0.52 eV for the Se vacancy (2+), 0.52 eV for Se on Ba (2+), 0.85 eV for the S vacancy (2+), 1.13 eV for S on Ba (2+), 3.79 eV for Ba on Se (4+), 4.41 eV for Ba on S (4+), 1.13 eV for Se on Ba (+, spin 1/2), 3.03 eV for interstitial Ba (2+), 1.60 eV for S on Ba (+, spin 1/2), 5.01 eV for Ba on Se (3+, spin 1/2), 5.53 eV for Ba on S (3+, spin 1/2), 2.17 eV for the Se vacancy (+, spin 1/2), 2.39 eV for the S vacancy (+, spin 1/2), 7.00 eV for Ba on Se (2+, spin 1), 7.46 eV for Ba on S (2+, spin 1), 5.73 eV for interstitial Ba (+, spin 1/2), 9.38 eV for Ba on Se (+, spin 3/2) and 9.63 eV for Ba on S (+, spin 3/2). Around the Se vacancy (2+), its 6 nearest Ba (at first 3.29 Å away) move about 0.2 Å outwards.", "n-type limit: −1.61 eV, counted from the conduction-band bottom into the gap, and so inside the band. Only with the Fermi level there would the Ba vacancy (2−) cost nothing. This is with chemical potentials, counted from the elements at 0 K, of 0.00 eV for Ba, −4.79 eV for Se and −4.90 eV for S, in equilibrium with elemental Ba, solid BaS from the Materials Project and solid BaSe from the Materials Project.", "In that growth, with the Fermi level at the conduction-band bottom, the formation energies, in the order in which the acceptors would pin it, are 3.22 eV for the Ba vacancy (2−), 4.90 eV for Ba on S (3−, spin 1/2), 3.60 eV for Ba on Se (2−), 3.77 eV for Ba on S (2−), 8.94 eV for S on Ba (4−), 9.08 eV for Se on Ba (4−), 4.99 eV for interstitial S (2−), 8.60 eV for Se on Ba (3−, spin 1/2), 8.62 eV for S on Ba (3−, spin 1/2), 5.88 eV for interstitial Se (2−), 3.44 eV for Ba on Se (−, spin 1/2), 3.64 eV for Ba on S (−, spin 1/2), 7.95 eV for S on Ba (2−), 8.27 eV for Se on Ba (2−), 5.65 eV for interstitial S (−, spin 1/2), 6.37 eV for interstitial Se (−, spin 1/2), 9.78 eV for Se on Ba (−, spin 1/2) and 9.86 eV for S on Ba (−, spin 1/2). Where a defect costs more at a greater charge, by these energies it never takes that charge with the Fermi level in the gap. Around the Ba vacancy (2−), its 3 nearest S (at first 3.21 Å away) move about 0.2 Å outwards, and its 3 nearest Se (at first 3.29 Å away) move about 0.1 Å outwards.", "HSE06 often falls short in a gap this wide. DD-RSH-CAM, a hybrid whose exact exchange follows the crystal's screening in r²SCAN, puts the band edges 3.6 eV apart, by our DFT code and without spin–orbit coupling. With its edges in place of HSE06's, the same defects would give a p-type limit of 0.13 eV. In our tests on four oxides and nitrides, published n-type limits lay within about 0.2 eV of DD-RSH-CAM's, and three p-type ones between the two hybrids'.", "S on Ba (4+), S on Ba (3+), Se on Ba (4+), Se on Ba (3+) and the Ba vacancy (−) are left out, since each doesn't hold that charge here, and takes electrons from the valence band or from distant atoms. The S vacancy (2−), the S vacancy (−), the Se vacancy (2−), the Se vacancy (−), Ba on S (4−), Ba on Se (4−) and Ba on Se (3−) are left out, since each doesn't hold that charge here, and gives electrons to the conduction band or to distant atoms. Whether a defect holds a charge was tested only in PBEsol or r²SCAN, so a state that is left out might be held with the Fermi level between r²SCAN's band edge and HSE06's. Both limits lie beyond r²SCAN's own band edges, so such a state could pin the Fermi level sooner. A hole or an electron in a wide orbital that is made of a band's own states is taken to move with that band's edge from r²SCAN to HSE06. The formation energies above include that change, which is 0.28 eV for interstitial Ba (+, spin 1/2) and 0.28 eV for Ba on S (3−, spin 1/2). Far inside a band, a charge state that wasn't calculated can form first. So may one that the defect doesn't hold at the band's edge. Such a limit can therefore be too hopeful, by up to about 1 eV."]}, "run_times": {"this_property": ["Our DFT code, r²SCAN single point, 2 runs (4 atoms): 4 s (64 k-points) and 5 s (256 k-points) on 4 vCPUs (AMD EPYC).", "Our DFT code, r²SCAN single point with band energies, 2 runs (4 atoms, 64 k-points): 5 s (bands at 9 k-points) and 6 s (bands at 48 k-points) on 4 vCPUs (AMD EPYC).", "Our DFT code, HSE06 single point (4 atoms, 64 k-points): 10 s on 16 vCPUs (Intel Xeon).", "Our DFT code, r²SCAN single point with band energies (4 atoms, 196 k-points, bands at 4 k-points): 10 s on 4 vCPUs (Intel Xeon).", "Our DFT code, r²SCAN DFPT Γ-point phonons, permittivity and Born charges with their ground state (4 atoms, 108 k-points, further k-points of its own for the field's response): 57 s on 4 vCPUs (Intel Xeon).", "pydefect, finite-size charge corrections, 123 runs: 1 to 3 s each on 4 vCPUs, summing to 4.1 min.", "Our DFT code, r²SCAN DFPT permittivity and Born charges with their ground state (4 atoms, 108 k-points, further k-points of its own for the field's response): 26 s on 4 vCPUs (AMD EPYC).", "Our DFT code, RPA@r²SCAN dielectric matrix at one q-point with its ground state (4 atoms, 4 k-points, 1,232 empty bands, 150 eV screening cutoff): 16 s on 16 vCPUs (Intel Xeon).", "Our DFT code, DD-RSH-CAM single point (4 atoms, 64 k-points): 12 s on 16 vCPUs (AMD EPYC).", "Its runs, timed or not, include those on the perfect crystal, and any on an element, but not those behind its hull of competing phases."]}}